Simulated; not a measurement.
{"formula": "Na4Pu3SbS8", "space_group": "R-3m", "property": "Mössbauer parameters", "of": {"nucleus": "121Sb"}, "method": {"name": "r²SCAN", "program": "dft", "known_error": "In our tests its isomer shifts missed 16 measured ones by 0.5 mm/s on average, and its quadrupole couplings missed 83 measured ones of various elements, three of them Sb's, by 10% in the median."}, "notes": ["The parameters are for atoms at rest. Velocities are for the γ ray of 37.13 keV. The coupling is eQVzz, for the ground level's tabulated quadrupole moment Q of −543 mb (Stone, IAEA, INDC(NDS)-0833, 2021).", "The hyperfine field rests on the calculated magnetic order, leaves out its orbital and dipolar parts, and isn't given as a value. At Sb in Pd₂MnSb it was 15% too large (Phys. Rev. C 13, OSTI 7362589).", "The isomer shift is against InSb, from the density at the nucleus by a straight line that is fitted to the measured shifts of 16 sites. In our tests that line put InSb itself at +0.47 mm/s, and not at zero. How well it ranks similar crystals hasn't been tested.", "Spin–orbit coupling is left out, which can move the gradients at and beside Pu and Sb. In our tests it moved some heavy elements' by next to nothing, and Bi's in Bi₂Se₃ by over half.", "The gradients are those of the magnetic state, whose order, uneven filling of the orbitals or slight distortion can give a site a gradient or an asymmetry that the structure's symmetry forbids.", "The remaining notes are on the crystal's structure and ground state.", "A partly filled 5f shell has several states in r²SCAN, and a calculation can end in one that is up to 0.1 eV per atom above the lowest, with another gap and another ranking of the magnetic orders.", "r²SCAN puts the filled 5f levels of plutonium too high and the empty ones too low, so the real gap may be much wider than r²SCAN's.", "With spin–orbit coupling a gap in r²SCAN is usually too narrow, so it needn't be nearer the real one than the gap without.", "r²SCAN can choose the wrong magnetic order, or give one to a crystal that really has none."], "caution": "The crystal's structure or ground state is in some doubt; see the notes after the results.", "values": {"sites": {"Sb": {"isomer_shift_mm_per_s": -8.89, "quadrupole_coupling_mm_per_s": 1.54, "Vzz_1e21_V_per_m2": -3.51, "asymmetry": 0, "Vzz_axis": "along c", "contact_hyperfine_field_T": null}}}, "structure": {"cell": {"a": 8.137, "c": 19.764}, "sites": [["Na", "3a", 0, 0, 0], ["Na", "9e", 0.5, 0, 0], ["Pu", "9d", 0.5, 0, 0.5], ["Sb", "3b", 0, 0, 0.5], ["S", "6c", 0, 0, 0.244], ["S", "18h", 0.1652, 0.8348, 0.5767]], "relaxed_in": "r²SCAN", "starting_structure": "a calculated one from the Alexandria database"}, "ground_state": {"method": "r²SCAN", "program": "dft", "energy_above_hull_meV_per_atom": 7, "magnetic_order": "ferromagnetic", "kind_of_order_is_decided_in_this_method": false}, "notes_on_the_results": {"notes": ["At Sb the calculation gives a contact hyperfine field of −16.2 T, counted as positive along the crystal's net spin moment.", "By Löwdin's projections, Sb's valence shell holds 1.94 s and 2.17 p electrons, of which the p orbital along the axis of Vzz holds 0.76 electrons, and the two across it 0.70 each on average. These counts move charge from anions to cations, so they compare only between sites with like neighbours, and to about 0.03 electron. In our tests an imbalance of under 0.2 electron followed the gradient poorly. In a few test crystals an s electron was worth about −19 mm/s of shift, and a p electron +1.", "The remaining notes are on the crystal's structure and ground state.", "The ground state's moments on plutonium are the spins alone, without the orbital moments that spin–orbit coupling brings. The real moments on plutonium, and their order, may be quite different, or they may vanish.", "The magnetic order is undecided, since the lowest states are too close to rank with confidence."]}, "run_times": {"this_property": ["r²SCAN single point with electric field gradients (16 atoms, 128 k-points, spin-polarised): 42 s on 16 vCPUs (Intel Xeon).", "r²SCAN single point (16 atoms, 128 k-points, spin-polarised): 35 s on 16 vCPUs (AMD EPYC).", "Together these used 21 vCPU-minutes."]}}